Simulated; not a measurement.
{"material": "amorphous Al₅₄La₃₉Ta₇ oxide", "family": "amorphous high-κ oxides", "design": {"base": "Al", "second": "Ta", "second_percent": 7, "third": "La", "third_percent": 39, "fourth": null, "fourth_percent": 0, "nitrogen": 0}, "nominal_atomic_percent": {"Al": 21.01, "La": 15.18, "O": 61.09, "Ta": 2.72}, "method": "One cell of this glass, which learned potentials quenched from the melt and DFT then relaxed. One cell's values scatter about the glass's. Springs kept the hot anions from pairing. So fast a quench leaves more disorder than a real glass has, and the composition may really crystallise or unmix. VASP then calculated the cells in r²SCAN+rVV10 at one k-point, without spin. A cell counts as relaxed if no force is over 0.15 eV/Å. A learned potential proposes how the ions follow a strain or a field, and directions in which it slides are pinned. That can leave one cell's modulus a fifth too high. The moduli are Voigt's averages, an upper bound. Neighbours are counted within 1.32 times the cation's usual distance to its three nearest anions, and their means are over the cations. The mean bond length averages each kind of bond's median. The formation energy is from the elements' crystals and molecules, whose runs had their own cutoff and k-meshes, with no correction. The electrons' responses are plain r²SCAN's. The spectrum is of independent electrons on a finer mesh, with the empty bands raised by HSE06's shift. Tauc's line is fitted where α is 30,000 to 200,000 per cm, and no gap is given where it ends well below the cells' lowest transitions. The index is at 633 nm, from ε∞ in a finite field, with that spectrum's dispersion.", "check_against_measurements": {"summary": "Against measurements on dense films and bulk glasses of oxides and oxynitrides, this method's mean error, and its root-mean-square error in a change, were: density 1% low and 5% (45 cases); Young's modulus 18% low and 21% (29 cases); index 1% high and 3% (34 cases); dielectric constant κ 3% low and 37% (76 cases); Tauc gap 13% low and 23% (31 cases, and 1 with no value). Over amorphous materials of all sorts, they were 1% high and 2% for 50 bond lengths, and 1% high and 13% for 53 coordination numbers. No formation energy or thermal conductivity was compared.", "properties": {"density": {"bar": "met", "least_change_taken_as_resolved": "12%"}, "Young's modulus": {"bar": "missed, with an error in a change of 21% (23% among films), against a bar of 11% and 64% for predicting no change", "least_change_taken_as_resolved": "26%"}, "refractive index": {"bar": "missed, with an error in a change of 4.1% among films, against a bar of 3.5% and 19% for predicting no change", "least_change_taken_as_resolved": "7%"}, "dielectric constant κ": {"bar": "missed, with an error in a change of 37% (45% among films), against a bar of 15% and 90% for predicting no change", "least_change_taken_as_resolved": "57%"}, "Tauc gap": {"bar": "missed, with an error in a change of 23%, against a bar of 9% and 39% for predicting no change", "least_change_taken_as_resolved": "26%"}, "mean bond length": {"bar": "missed, with an error in a change of 2.7% among films, against a bar of 2% and 22% for predicting no change", "least_change_taken_as_resolved": "4%"}, "mean coordination number": {"bar": "missed, with an error in a change of 13% (15% among films), against a bar of 10% and 69% for predicting no change", "least_change_taken_as_resolved": "17%"}}}, "known_limit": "In the comparison with measurements, five of nine films with much La or Zr had a calculated κ of 1.6 to 1.8 times the measured one, though two of LaLuO₃ had a third too little. So a rise in κ that comes from adding either may not be real.", "atoms_in_the_cell": {"Al": 21, "La": 15, "O": 59, "Ta": 2}, "density_g_per_cm3": 4.945, "youngs_modulus_gpa": 95.971, "mean_coordination": 5.474, "mean_bond_length_angstrom": 2.179, "formation_energy_ev_per_atom": -3.437, "bulk_modulus_gpa": 83.574, "shear_modulus_gpa": 36.669, "failures": [], "structure_from_the_learned_potential": {"cubic_cell_side_angstrom": 10.991, "positions_angstrom": {"Al": [[0.482, 7.251, 10.369], [5.633, 1.63, 2.642], [3.167, 9.142, 9.615], [0.554, 1.004, 2.655], [9.361, 1.707, 0.709], [6.717, 1.152, 5.311], [3.257, 4.846, 6.933], [6.719, 9.781, 6.042], [9.722, 7.322, 2.351], [10.363, 9.853, 0.558], [8.531, 2.525, 9.131], [0.2, 8.258, 4.802], [3.238, 10.981, 4.1], [5.926, 8.738, 8.951], [2.331, 6.011, 3.845], [7.908, 3.578, 6.529], [10.837, 7.047, 7.419], [10.562, 4.386, 5.349], [7.504, 8.81, 0.577], [5.32, 10.62, 0.177], [1.137, 0.022, 9.132]], "La": [[8.418, 5.956, 9.45], [2.043, 2.848, 4.507], [2.253, 8.768, 1.759], [8.293, 4.164, 2.694], [5.116, 4.504, 4.616], [8.061, 6.756, 5.793], [8.824, 9.845, 8.844], [3.797, 1.117, 7.418], [3.294, 5.738, 10.761], [8.688, 10.065, 3.442], [0.615, 3.782, 8.708], [10.445, 0.873, 6.152], [3.403, 7.887, 6.042], [2.76, 1.829, 0.367], [5.604, 7.75, 2.897]], "O": [[4.569, 5.952, 6.569], [6.985, 4.9, 0.343], [5.959, 10.408, 9.542], [8.851, 3.99, 5.085], [6.744, 8.755, 7.411], [10.35, 5.739, 6.391], [8.599, 10.116, 0.286], [3.989, 7.331, 1.263], [10.168, 0.436, 1.709], [8.043, 0.011, 5.844], [2.495, 0.629, 5.598], [1.505, 3.914, 10.99], [7.75, 2.25, 1.156], [6.105, 9.559, 1.315], [1.961, 10.934, 2.809], [10.143, 3.19, 1.332], [8.738, 2.313, 7.415], [0.444, 3.157, 6.307], [1.508, 7.56, 3.82], [10.92, 1.634, 4.116], [9.848, 5.692, 1.741], [8.078, 7.878, 1.941], [10.171, 8.4, 10.379], [4.333, 8.113, 8.819], [3.62, 10.195, 0.007], [4.011, 6.559, 4.053], [2.264, 5.214, 5.437], [6.837, 5.779, 3.951], [6.932, 0.921, 3.587], [0.84, 10.6, 10.828], [3.647, 3.194, 6.443], [1.856, 1.664, 9.086], [5.859, 3.387, 2.452], [2.412, 4.855, 2.523], [6.999, 8.759, 4.669], [7.594, 5.068, 7.406], [5.249, 1.239, 0.924], [6.511, 2.8, 5.78], [0.184, 4.495, 3.687], [9.417, 1.312, 10.002], [0.063, 6.259, 8.993], [1.45, 2.452, 2.118], [2.035, 8.006, 10.256], [10.556, 9.891, 4.748], [3.868, 9.344, 4.091], [10.686, 8.773, 1.949], [9.718, 7.452, 4.129], [0.965, 7.964, 6.418], [10.783, 10.664, 8.102], [6.815, 2.652, 9.56], [2.569, 5.027, 8.495], [9.268, 7.815, 7.668], [5.495, 0.067, 6.059], [4.38, 3.56, 10.873], [2.557, 10.21, 8.386], [4.166, 1.437, 3.586], [1.032, 6.283, 0.773], [7.112, 7.988, 10.052], [9.41, 3.987, 9.528]], "Ta": [[6.219, 3.222, 0.264], [0.59, 4.477, 1.665]]}}, "structure_relaxed_by_dft": {"cubic_cell_side_angstrom": 10.993, "positions_angstrom": {"Al": [[0.484, 7.259, 10.388], [5.639, 1.624, 2.639], [3.181, 9.139, 9.626], [0.546, 1.003, 2.652], [9.349, 1.704, 0.716], [6.715, 1.149, 5.311], [3.279, 4.857, 6.926], [6.717, 9.777, 6.042], [9.724, 7.324, 2.357], [10.371, 9.865, 0.56], [8.536, 2.52, 9.126], [0.192, 8.248, 4.808], [3.242, 10.984, 4.089], [5.935, 8.726, 8.956], [2.318, 6.004, 3.841], [7.895, 3.574, 6.53], [10.837, 7.036, 7.439], [10.551, 4.386, 5.358], [7.513, 8.812, 0.577], [5.331, 10.633, 0.172], [1.147, 0.025, 9.145]], "La": [[8.403, 5.939, 9.453], [2.03, 2.856, 4.508], [2.256, 8.771, 1.765], [8.308, 4.155, 2.703], [5.111, 4.506, 4.572], [8.05, 6.756, 5.806], [8.827, 9.843, 8.846], [3.778, 1.11, 7.398], [3.292, 5.747, 10.751], [8.686, 10.068, 3.434], [0.626, 3.797, 8.696], [10.45, 0.864, 6.147], [3.388, 7.885, 6.02], [2.759, 1.836, 0.38], [5.613, 7.754, 2.892]], "O": [[4.577, 5.977, 6.549], [6.999, 4.913, 0.352], [5.977, 10.398, 9.543], [8.843, 4.0, 5.09], [6.741, 8.746, 7.409], [10.354, 5.721, 6.423], [8.605, 10.122, 0.293], [3.99, 7.338, 1.258], [10.161, 0.436, 1.715], [8.04, 0.005, 5.845], [2.477, 0.62, 5.579], [1.496, 3.918, 10.99], [7.743, 2.248, 1.176], [6.113, 9.568, 1.313], [1.964, 10.945, 2.8], [10.137, 3.186, 1.333], [8.727, 2.301, 7.407], [0.439, 3.149, 6.305], [1.502, 7.556, 3.824], [10.903, 1.638, 4.107], [9.856, 5.694, 1.741], [8.086, 7.891, 1.948], [10.184, 8.421, 10.374], [4.345, 8.086, 8.858], [3.628, 10.214, 0.003], [3.999, 6.556, 4.028], [2.273, 5.209, 5.434], [6.843, 5.781, 3.937], [6.936, 0.904, 3.584], [0.845, 10.625, 10.844], [3.659, 3.203, 6.441], [1.876, 1.666, 9.092], [5.858, 3.384, 2.449], [2.41, 4.826, 2.54], [6.987, 8.752, 4.67], [7.579, 5.063, 7.406], [5.251, 1.248, 0.92], [6.51, 2.804, 5.751], [0.179, 4.508, 3.7], [9.413, 1.312, 10.01], [0.065, 6.257, 9.02], [1.437, 2.458, 2.122], [2.033, 8.022, 10.272], [10.549, 9.882, 4.746], [3.873, 9.347, 4.07], [10.69, 8.771, 1.946], [9.72, 7.439, 4.135], [0.957, 7.952, 6.423], [10.792, 10.686, 8.11], [6.829, 2.661, 9.574], [2.575, 5.061, 8.48], [9.269, 7.811, 7.669], [5.493, 0.061, 6.061], [4.377, 3.573, 10.875], [2.564, 10.201, 8.394], [4.17, 1.44, 3.588], [1.05, 6.292, 0.79], [7.132, 7.987, 10.055], [9.422, 3.982, 9.513]], "Ta": [[6.22, 3.23, 0.272], [0.587, 4.481, 1.667]]}}, "run_times": ["melt and quench on the learned potential PET-MAD-S 1.6 (with VASP's single points, to correct its pressure), 6 runs (97 to 103 atoms): 3,171 to 7,153 s each on 4 vCPUs (AMD EPYC, Intel Xeon).", "r²SCAN+rVV10 relaxation in VASP, 6 runs (97 to 103 atoms): 354 to 3,062 s each on 16 vCPUs (AMD EPYC, Intel Xeon).", "r²SCAN response to a field in VASP, 4 runs (97 to 103 atoms): 1,240 to 1,854 s each on 16 vCPUs (AMD EPYC).", "r²SCAN+rVV10 force constants in VASP, 4 runs (97 to 103 atoms): 521 to 992 s each on 16 vCPUs (AMD EPYC).", "r²SCAN+rVV10 elastic constants in VASP, 6 runs (97 to 103 atoms): 933 to 2,946 s each on 16 vCPUs (AMD EPYC).", "HSE06 levels in VASP, 4 runs (97 to 103 atoms): 162 to 465 s each on 16 vCPUs (AMD EPYC, Intel Xeon).", "r²SCAN optical spectrum in VASP, 4 runs (97 to 103 atoms): 540 to 735 s each on 16 vCPUs (AMD EPYC, Intel Xeon)."]}